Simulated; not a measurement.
{"reaction": "La(iPr-fmd)3 + H2O → La(OH)(iPr-fmd)2 + HiPr-fmd", "what": "Exchange of iPr-fmd in tris(N,N'-diisopropylformamidinato)lanthanum with H2O, in the gas", "ligands": {"iPr-fmd": "N,N'-diisopropylformamidinato", "OH": "hydroxo"}, "about": "Each species is calculated as one uncharged molecule in vacuum, in its lowest form found, whatever its form in a real solid, liquid or vapour. Molecules are chosen to fill series, and some have never been made.", "series": ["Exchange of iPr-fmd in M(iPr-fmd)3 with H2O, in the gas", "Exchange of X in LaX3 with H2O, in the gas", "Exchange of iPr-fmd in La(iPr-fmd)3 with a co-reactant, in the gas"], "method": {"program": "The DFT code, in Gaussian basis sets, with all electrons and scalar relativity (X2C).", "structures": "Shapes, conformers and spins were searched with the learned potential OrbMol-v2. The lowest few of each spin were then relaxed in PBE0-D3(BJ), which also gave the harmonic vibrations. That used x2c-TZVPPall on C and H, and the energies' basis on other atoms.", "energies": "Single points on those structures, each with a search for lower electronic states, in x2c-TZVPPall (quadruple zeta from K on) with added diffuse functions, and with no counterpoise correction. Open shells are unrestricted, and so is a singlet where that lowers it. Each species has the spin that is lowest in ωB97M-V, which is the main method. ωB97M(2) is a double hybrid.", "thermal_terms": "An ideal gas at 1 bar, of rigid rotors with PBE0-D3(BJ)'s unscaled harmonic vibrations. The entropy of modes under about 100 cm⁻¹ is damped by Grimme's formula. Only one conformer counts, so entropies and free energies of floppy molecules are rough. All the methods share these terms, and the spin–orbit shift.", "charges_and_bond_orders": "Intrinsic charges and spin populations come from the DFT code's own form of intrinsic atomic orbitals, and bond orders are Wiberg–Mayer indices in similar orbitals.", "spin_orbit_coupling": "Its shift is that of self-consistent two-component PBE0, in a triple-zeta basis with spin–orbit core potentials on heavy atoms. A light degenerate radical has its first-order lowering instead, and a free F, Cl or Br atom has its hydride's shift plus that lowering (an atom's from the DFT code's built-in PBE atom)."}, "check_against_measurements": "This reaction counts as unchecked, as the check had too few cases like it. On 30 measured exchange enthalpies (nearly all the mean, per ligand, of replacing all of a centre's halides, methyls or hydrides with HF or water), ωB97M-V is off by a mean of 5 kJ/mol (11%), and passes the marks that were set beforehand.", "check_of_the_search": "Of 139 random reactions that were searched again, with 2.5 times the effort and other random starts, 0 of 263 species and 2 of 32 saddles came out over 4 kJ/mol lower. The largest fall in a barrier was 41 kJ/mol (13%). The reaction enthalpies moved by a mean of 0.1 kJ/mol (0.04%). That leaves out 1 whose repeat hadn't ended.", "products_less_reactants": {"enthalpy_at_298_K_kJ_per_mol": {"ωB97M-V": 29.9, "PBE0-D3(BJ)": 30.0, "r²SCAN-D4": 22.5, "ωB97M(2)": 32.5}, "agreement": "The 4 values agree on its sign. They span 10 kJ/mol, or 33% of ωB97M-V's.", "its_parts_kJ_per_mol": {"ωB97M-V electronic energy": 28.0, "spin–orbit shift": -0.1, "PBE0-D3(BJ) zero-point energy": 6.2, "heating to 298 K": -4.3}, "PBE0-D3(BJ)_entropy_at_298_K_J_per_mol_K": 72, "ωB97M-V_Gibbs_energy_at_1_bar_kJ_per_mol": {"298 K": 9, "500 K": -9, "700 K": -27}, "D3(BJ)_dispersion's_part_of_PBE0's_value_kJ_per_mol": 32.5}, "barrier": {"path": "One step, in the reactant's spin, in which one molecule of the co-reactant binds to the centre, and passes a hydrogen to the leaving ligand's donor atom. No other mechanism was searched, and one may be faster. Any complex of the two reactants isn't calculated here. Where a Lewis acid meets a base such as NH3 or H2O, the barrier from their complex can be higher by 100 kJ/mol or more.", "search": "It's the lowest found in 48 tries with the learned potential OrbMol-v2, refined in PBE0-D3(BJ). Only the potential's own saddle, which lies close by, was followed downhill to both sides.", "check_against_measurements": "This kind of step is unchecked, as the check had no such case. A check on 9 measured activation energies (of β-hydride elimination from alkyls of B, Al and Ga, and of the decay of SiH4, Si2H6 and GeH4) missed its marks, as only 5 gave a saddle in PBE0. With ωB97M-V added for such saddles, 9 of the same cases give one, and ωB97M-V is off by a mean of 10 kJ/mol (6.3%), and most on Si2H6, whose saddle lies under its products. Its changes between like molecules are 83% off, and too few are clear for a verdict.", "notes": ["The saddle lies below the separate reactants, which first bind to each other.", "In enthalpy the saddle lies below the separate products, so parting those takes more than this barrier."], "from_the_separate_reactants_to_the_saddle_without_tunnelling": {"enthalpy_at_298_K_kJ_per_mol": {"ωB97M-V": -59.6, "PBE0-D3(BJ)": -59.6, "r²SCAN-D4": -69.8, "ωB97M(2)": -56.2}, "agreement": "The 4 values agree on its sign. They span 14 kJ/mol, or 23% of ωB97M-V's.", "its_parts_kJ_per_mol": {"ωB97M-V electronic energy": -54.5, "spin–orbit shift": 0.0, "PBE0-D3(BJ) zero-point energy": 1.1, "heating to 298 K": -6.2}, "PBE0-D3(BJ)_entropy_at_298_K_J_per_mol_K": -161, "ωB97M-V_Gibbs_energy_at_1_bar_kJ_per_mol": {"298 K": -11, "500 K": 21, "700 K": 53}, "D3(BJ)_dispersion's_part_of_PBE0's_value_kJ_per_mol": -18.6}, "saddle_in_PBE0-D3(BJ)": {"imaginary_wavenumber_cm⁻¹": 511, "breaking": [{"bond": "O–H", "length_Å": 1.149, "order": 0.46}, {"bond": "La–N", "length_Å": 3.122, "order": 0.08}], "forming": [{"bond": "N–H", "length_Å": 1.343, "order": 0.38}, {"bond": "La–O", "length_Å": 2.457, "order": 0.42}], "moving_hydrogen's_intrinsic_charge_e": 0.33, "centre's_intrinsic_charge_e": 1.23, "atoms_Å": "La 0.000 0.000 0.000; C -2.734 1.172 3.481; C -2.994 0.041 2.496; C -4.052 0.450 1.481; N -1.774 -0.354 1.832; C -1.294 -1.550 2.076; N -0.204 -1.979 1.475; C 0.319 -3.285 1.795; C 1.663 -3.153 2.499; C 0.445 -4.131 0.537; H -3.653 1.471 3.990; H -2.003 0.873 4.234; H -2.338 2.046 2.958; H -3.387 -0.817 3.065; H -4.981 0.739 1.977; H -3.701 1.301 0.893; H -4.268 -0.367 0.791; H -1.816 -2.216 2.788; H -0.378 -3.791 2.483; H 2.376 -2.638 1.848; H 2.077 -4.132 2.751; H 1.564 -2.570 3.415; H 1.098 -3.638 -0.187; H -0.528 -4.269 0.064; H 0.863 -5.114 0.765; C -3.232 -2.404 -3.565; C -3.366 -1.785 -2.182; C -3.366 -2.858 -1.102; N -2.289 -0.847 -1.946; C -2.560 0.426 -1.771; N -1.655 1.299 -1.397; C -2.035 2.697 -1.377; C -1.589 3.391 -2.657; C -1.432 3.372 -0.156; H -4.036 -3.118 -3.756; H -2.280 -2.936 -3.648; H -3.260 -1.636 -4.340; H -4.322 -1.244 -2.133; H -4.184 -3.566 -1.251; H -2.425 -3.412 -1.127; H -3.464 -2.413 -0.111; H -3.600 0.759 -1.914; H -3.132 2.777 -1.311; H -0.503 3.322 -2.761; H -1.869 4.447 -2.653; H -2.039 2.917 -3.531; H -1.778 2.896 0.764; H -0.340 3.311 -0.179; H -1.702 4.428 -0.113; C 0.907 3.263 2.873; C 1.737 2.003 2.695; C 1.407 0.975 3.770; N 1.528 1.443 1.379; C 2.581 1.091 0.674; N 2.434 0.466 -0.471; C 3.607 0.061 -1.206; C 3.553 0.611 -2.623; C 3.736 -1.457 -1.214; H 1.077 3.710 3.855; H 1.153 4.002 2.108; H -0.156 3.029 2.788; H 2.799 2.276 2.800; H 2.048 0.097 3.673; H 0.371 0.646 3.664; H 1.538 1.391 4.772; H 3.594 1.304 1.060; H 4.502 0.475 -0.714; H 3.488 1.700 -2.613; H 2.670 0.229 -3.141; H 4.436 0.320 -3.196; H 4.607 -1.779 -1.788; H 2.844 -1.908 -1.656; H 3.834 -1.841 -0.196; O 0.122 -1.386 -2.025; H -1.008 -1.206 -2.125; H 0.572 -1.238 -2.856"}}, "rates": {"method": "Transition-state theory for this one path, with no tunnelling or recrossing, for a free precursor molecule in 100 Pa of the co-reactant. It's capped where the step or its reverse would outrun the collisions of hard spheres 5 Å across. Where the two bind by over about 90 kJ/mol, most of the precursor can be held as their complex, and reacts more slowly than this. It's the forward rate alone, in the high-pressure limit, so a small molecule at a reactor's pressure can be far slower, and a surface far faster. The rates aren't checked against measurements, and an error of 10 kJ/mol changes one 8-fold at 300 °C. The methods share their entropies, whose error can be tenfold too, and isn't in the spread.", "200 °C": "In every method it's at the cap that the reactants' meeting sets, 10^7.0 per s, so the energies don't limit it.", "300 °C": {"log10_of_the_rate_per_s": {"ωB97M-V": 6.9, "PBE0-D3(BJ)": 6.9, "r²SCAN-D4": 6.9, "ωB97M(2)": 6.8}, "spread_across_methods_in_powers_of_ten": 0.1, "at the cap that the reactants' meeting sets": ["ωB97M-V", "PBE0-D3(BJ)", "r²SCAN-D4"]}, "400 °C": {"log10_of_the_rate_per_s": {"ωB97M-V": 6.4, "PBE0-D3(BJ)": 6.4, "r²SCAN-D4": 6.9, "ωB97M(2)": 6.1}, "spread_across_methods_in_powers_of_ten": 0.8, "at the cap that the reactants' meeting sets": ["r²SCAN-D4"], "in_ωB97M-V": {"set_by": "the saddle", "ΔH_kJ_per_mol": -58, "log10_of_the_prefactor_of_exp(−ΔH/RT)_per_s": 1.9}}}, "species": [{"species": "La(iPr-fmd)3", "name": "tris(N,N'-diisopropylformamidinato)lanthanum", "formula": "C21H45LaN6", "spin": "singlet", "starts_relaxed": {"by the learned potential": 48, "by DFT, until clearly higher": 2}, "in_PBE0-D3(BJ)": {"bonds_to_the_centre": [{"ligand": "iPr-fmd", "count": 3, "binds": "by 2 of its 2 possible donor atoms", "distances_Å": {"La–N": [2.512, 2.512]}, "sum_of_those_bonds'_orders": 0.9, "ligand's_intrinsic_charge_e": -0.41}], "angles_degrees": {"N–La–N": [54, 103, 109, 144]}, "centre's_charge_e": {"intrinsic": 1.24, "Bader": 2.21}, "dipole_moment_D": 0.01, "highest_filled_level_eV": -5.71, "orbital_gap_eV": 5.5, "zero_point_energy_kJ_per_mol": 1694.4, "entropy_at_298_K_J_per_mol_K": 937, "strongest_harmonic_infrared_bands_[cm⁻¹,km/mol]": [[1233, 406], [1377, 432], [1632, 1643], [2964, 465], [3118, 442]], "atoms_Å": "La 0.000 0.000 0.000; C -1.886 0.491 3.851; C -2.269 -0.695 2.980; C -3.630 -0.475 2.332; N -1.262 -0.914 1.970; C -0.784 -2.126 1.790; N 0.050 -2.379 0.806; C 0.653 -3.686 0.709; C 2.119 -3.624 1.117; C 0.507 -4.226 -0.705; H -2.631 0.667 4.629; H -0.919 0.326 4.328; H -1.815 1.396 3.242; H -2.336 -1.588 3.622; H -4.404 -0.298 3.082; H -3.590 0.392 1.668; H -3.918 -1.342 1.735; H -1.085 -2.940 2.474; H 0.135 -4.374 1.396; H 2.657 -2.928 0.467; H 2.596 -4.604 1.041; H 2.219 -3.268 2.144; H 1.015 -3.566 -1.413; H -0.544 -4.286 -0.992; H 0.949 -5.220 -0.796; C -0.957 -1.558 -3.907; C -2.058 -0.926 -3.069; C -2.965 -1.995 -2.472; N -1.483 -0.115 -2.024; C -1.923 1.111 -1.846; N -1.499 1.836 -0.834; C -1.903 3.217 -0.736; C -0.739 4.135 -1.090; C -2.419 3.513 0.664; H -1.372 -2.169 -4.711; H -0.333 -2.203 -3.282; H -0.317 -0.792 -4.349; H -2.668 -0.288 -3.728; H -3.402 -2.626 -3.248; H -2.391 -2.632 -1.793; H -3.774 -1.538 -1.899; H -2.656 1.537 -2.555; H -2.719 3.406 -1.452; H 0.098 3.953 -0.411; H -1.023 5.187 -1.011; H -0.393 3.944 -2.107; H -3.262 2.867 0.912; H -1.629 3.338 1.399; H -2.739 4.553 0.755; C 1.509 3.061 2.642; C 2.417 1.908 2.244; C 2.560 0.911 3.388; N 1.899 1.251 1.069; C 2.704 1.014 0.057; N 2.290 0.320 -0.981; C 3.155 0.183 -2.128; C 2.651 1.046 -3.278; C 3.242 -1.277 -2.545; H 1.889 3.578 3.525; H 1.419 3.784 1.829; H 0.508 2.687 2.876; H 3.415 2.317 2.019; H 3.239 0.103 3.112; H 1.588 0.469 3.619; H 2.942 1.393 4.290; H 3.738 1.403 0.078; H 4.167 0.526 -1.860; H 2.622 2.098 -2.987; H 1.636 0.745 -3.551; H 3.288 0.947 -4.160; H 3.900 -1.404 -3.407; H 2.251 -1.648 -2.821; H 3.619 -1.894 -1.727"}}, {"species": "H2O", "name": "water", "formula": "H2O", "smiles": "O", "spin": "singlet"}, {"species": "La(OH)(iPr-fmd)2", "name": "bis(N,N'-diisopropylformamidinato)(hydroxo)lanthanum", "formula": "C14H31LaN4O", "spin": "singlet", "starts_relaxed": {"by the learned potential": 52, "by DFT, until clearly higher": 3}, "in_PBE0-D3(BJ)": {"bonds_to_the_centre": [{"ligand": "OH", "count": 1, "distances_Å": {"La–O": 2.136}, "bond_order": 1.04, "relaxed_force_constant_N_per_m": 246, "ligand's_intrinsic_charge_e": -0.42}, {"ligand": "iPr-fmd", "count": 2, "binds": "by 2 of its 2 possible donor atoms", "distances_Å": {"La–N": [2.501, 2.522]}, "sum_of_those_bonds'_orders": 0.9, "ligand's_intrinsic_charge_e": -0.42}], "angles_degrees": {"N–La–N": [54, 103, 104, 124, 136], "N–La–O": [112, 118]}, "centre's_charge_e": {"intrinsic": 1.26, "Bader": 2.21}, "dipole_moment_D": 0.68, "highest_filled_level_eV": -5.74, "orbital_gap_eV": 5.4, "zero_point_energy_kJ_per_mol": 1160.9, "entropy_at_298_K_J_per_mol_K": 762, "strongest_harmonic_infrared_bands_[cm⁻¹,km/mol]": [[535, 210], [1232, 217], [1379, 343], [1628, 1427], [2967, 306]], "atoms_Å": "La 0.000 0.000 0.000; O -1.318 -0.344 1.645; H -1.909 -0.494 2.378; C -1.445 3.759 -1.216; C -0.948 2.855 -2.333; C 0.354 3.383 -2.923; N -0.774 1.511 -1.836; C -1.209 0.503 -2.564; N -1.015 -0.741 -2.187; C -1.584 -1.806 -2.978; C -2.681 -2.522 -2.201; C -0.499 -2.782 -3.407; H -1.597 4.780 -1.572; H -0.712 3.794 -0.405; H -2.386 3.389 -0.807; H -1.706 2.849 -3.132; H 0.236 4.403 -3.295; H 1.138 3.384 -2.162; H 0.688 2.751 -3.747; H -1.757 0.707 -3.501; H -2.036 -1.377 -3.886; H -2.274 -2.957 -1.284; H -3.123 -3.328 -2.791; H -3.472 -1.826 -1.917; H 0.279 -2.272 -3.976; H -0.031 -3.235 -2.529; H -0.910 -3.586 -4.022; C 2.831 3.377 0.510; C 2.847 2.141 1.397; C 2.205 2.434 2.746; N 2.172 1.046 0.743; C 2.823 -0.081 0.556; N 2.230 -1.131 0.028; C 3.008 -2.322 -0.217; C 3.357 -2.442 -1.695; C 2.246 -3.548 0.262; H 3.354 4.210 0.984; H 3.305 3.170 -0.451; H 1.801 3.689 0.318; H 3.898 1.861 1.574; H 2.240 1.555 3.391; H 1.155 2.710 2.613; H 2.709 3.258 3.254; H 3.882 -0.153 0.861; H 3.950 -2.261 0.351; H 3.934 -1.576 -2.026; H 2.445 -2.486 -2.294; H 3.942 -3.343 -1.893; H 2.823 -4.461 0.099; H 1.305 -3.645 -0.286; H 2.013 -3.469 1.325"}}, {"species": "HiPr-fmd", "name": "N,N'-diisopropylformamidine", "formula": "C7H16N2", "smiles": "CC(C)N=CNC(C)C", "spin": "singlet"}], "run_times": ["search over shapes, conformers and spins, with the learned potential OrbMol-v2, 4 runs (3 to 73 atoms): 13 to 612 s each on 4 vCPUs (AMD EPYC, Intel Xeon).", "PBE0-D3(BJ) relaxations and vibrations, in the DFT code (73 atoms): 108 s on one H200.", "single points in four functionals, with PBE0's charges and bond orders, in the DFT code, 2 runs (73 to 76 atoms): 62 to 66 s each on one H200.", "PBE0-D3(BJ) relaxations and vibrations, in the DFT code (3 atoms): 7 s on 4 vCPUs (AMD EPYC).", "single points in four functionals, with PBE0's charges and bond orders, in the DFT code (3 atoms): 13 s on 4 vCPUs (AMD EPYC).", "PBE0-D3(BJ) relaxations and vibrations, in the DFT code (51 atoms): 1,653 s on 32 vCPUs (AMD EPYC).", "single points in four functionals, with PBE0's charges and bond orders, in the DFT code (51 atoms): 370 s on 32 vCPUs (AMD EPYC).", "PBE0-D3(BJ) relaxations and vibrations, in the DFT code (25 atoms): 99 s on 8 vCPUs (AMD EPYC).", "single points in four functionals, with PBE0's charges and bond orders, in the DFT code (25 atoms): 102 s on 8 vCPUs (AMD EPYC).", "PBE0 single points without and with spin–orbit coupling, in the DFT code, 2 runs (73 to 76 atoms): 62 to 78 s each on 32 vCPUs (AMD EPYC).", "PBE0 single points without and with spin–orbit coupling, in the DFT code (3 atoms): 3 s on 4 vCPUs (AMD EPYC).", "PBE0 single points without and with spin–orbit coupling, in the DFT code (51 atoms): 66 s on 16 vCPUs (AMD EPYC).", "PBE0 single points without and with spin–orbit coupling, in the DFT code (25 atoms): 17 s on 8 vCPUs (AMD EPYC).", "search for the saddle point, with the learned potential OrbMol-v2 (76 atoms): 4,837 s on 4 vCPUs (AMD EPYC).", "PBE0-D3(BJ) saddle search and vibrations, in the DFT code (76 atoms): 72 s on one H200."]}